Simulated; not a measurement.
{"formula": "Zr2AgGa2", "space_group": "P4/mbm", "property": "Bader charges", "method": {"name": "r²SCAN, with Bader's analysis of the density", "program": "our DFT code", "known_error": "In our tests on over 100 crystals, our DFT code's and VASP's mean charges of an element differed by 0.01 e in the median, and by about 0.3 e at most, in perchlorates, where our DFT code's match a calculation with all the electrons."}, "notes": ["A Bader charge is not an oxidation state: in a salt it's usually smaller, and in an alloy it also counts how the atoms share the space.", "Our own script averages the atoms' charges, and gives any maximum of the density on a bond between two like atoms of a non-metal or metalloid to those atoms.", "Electrons between the atoms, as in an electride, count as an atom's unless the density has a maximum there."], "values": {"mean_charges_e": {"Zr": 1.38, "Ag": -0.9, "Ga": -0.93}, "mean_basin_volumes_Å3": {"Zr": 16.2, "Ag": 22.4, "Ga": 19.2}}, "structure": {"cell": {"a": 6.697, "c": 4.15}, "sites": [["Zr", "4g", 0.1678, 0.6678, 0], ["Ag", "2b", 0, 0, 0.5], ["Ga", "4h", 0.3667, 0.8667, 0.5]], "relaxed_in": "r²SCAN", "starting_structure": "a calculated one from the Alexandria database"}, "ground_state": {"method": "r²SCAN", "program": "our DFT code", "energy_above_hull_meV_per_atom": 69, "magnetic_order": "none"}, "run_times": {"this_property": ["Our DFT code, r²SCAN single point with Bader charges (10 atoms, 504 k-points): 33 s on 4 vCPUs (AMD EPYC)."]}}